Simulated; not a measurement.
{"formula": "Sr6P3O", "space_group": "Cmc2_1", "property": "relaxed structure and formation energy", "method": {"name": "r²SCAN+rVV10", "program": "dft"}, "notes": ["A learned potential took the relaxation's first steps, and DFT finished it. No distortion of lower symmetry was looked for, except any that an order of spins or orbitals brings, so the crystal may be unstable against one.", "The hull is built from a list of measured and predicted phases of these elements, in the same method. Most of those were relaxed by a learned potential and then loosely by DFT, which in a few left the potential's cell as it was.", "The states at the Fermi level are averaged over about 0.1 eV.", "A label such as Sr1 counts that element's sites, in the structure's order.", "The formation energy is relative to fcc Sr (ferromagnetic in r²SCAN+rVV10, unlike the real metal; the moments lower that metal by about 8 meV per Sr atom), black P (measured enthalpies usually start from red P or else from white P, which lies higher) and O₂ molecules.", "Our list of phases has no other structure of this formula, so none was compared.", "r²SCAN+rVV10 can give a metal moments that are too large, or that the real one lacks, and can choose the wrong order."], "caution": "Some of these results are doubtful; see the notes after them.", "values": {"formation_energy_eV_per_atom": -1.498, "energy_above_hull_meV_per_atom": 93, "cohesive_energy_eV_per_atom": 4.01, "band_gap_eV": 0.0, "states_at_fermi_level_per_eV_per_atom": 0.23, "unenhanced_sommerfeld_coefficient_mJ_per_K2_per_mol_of_atoms": 0.55, "density_g_per_cm3": 3.42, "volume_Å3_per_atom": 30.8, "magnetic_order": "ferromagnetic", "kind_of_order_is_decided_in_this_method": false, "net_moment_μB_per_formula_unit": 0.79, "dimensions_of_bonding": 3, "is_polar": true, "nearest_neighbours_Å": {"Sr–O": 2.35, "Sr–P": 3.01}, "neighbours": {"Sr1": "1 O at 2.35 Å and 4 P (2 at 3.19 and 2 at 3.34 Å) [SrOP₄ square pyramid]", "Sr2 and Sr3": "1 O at 2.40 to 2.41 Å and 3 P at 3.07 to 3.16 Å [SrOP₃, with angles of 89 to 140°]", "Sr4": "4 P at 3.01 to 3.12 Å [SrP₄ tetrahedron, angles 101 to 127°]", "P1": "7 Sr at 3.07 to 3.12 Å", "P2": "7 Sr at 3.01 to 3.34 Å", "O": "4 Sr (1 at 2.35, 2 at 2.40 and 1 at 2.41 Å)"}, "shortest_distances_of_other_pairs_Å": {"Sr–Sr": 3.54}, "lowest_mixture_of_other_formulas": [{"formula": "Sr4P2O", "space_group": "I4/mmm", "share_of_atoms": 0.7, "formation_energy_eV_per_atom": -1.809, "structure_is_from": "the Materials Project"}, {"formula": "Sr5P3", "space_group": "P6_3/mcm", "share_of_atoms": 0.267, "formation_energy_eV_per_atom": -1.217, "structure_is_by_analogy": true}, {"formula": "Sr", "share_of_atoms": 0.033}], "energy_above_that_mixture_meV_per_atom": 93}, "structure": {"cell": {"a": 11.821, "b": 14.635, "c": 7.122}, "sites": [["Sr", "4a", 0, 0.0394, 0], ["Sr", "4a", 0, 0.2161, 0.4868], ["Sr", "8b", 0.1497, 0.2617, 1.0008], ["Sr", "8b", 0.1563, 0.4812, 0.4711], ["P", "4a", 0, 0.3839, 0.7532], ["P", "8b", 0.1821, 0.1061, 0.6987], ["O", "4a", 0, 0.1809, 0.1563]], "relaxed_in": "r²SCAN+rVV10", "before_relaxation": {"source": "a calculated one from the Alexandria database", "space_group": "Cmc2_1", "cell": {"a": 11.887, "b": 14.823, "c": 7.18}, "sites": [["Sr", "4a", 0, 0.0449, 0], ["Sr", "4a", 0, 0.2158, 0.4808], ["Sr", "8b", 0.1519, 0.2643, 0.9885], ["Sr", "8b", 0.1599, 0.4807, 0.4663], ["P", "4a", 0, 0.3865, 0.7464], ["P", "8b", 0.1815, 0.1062, 0.6939], ["O", "4a", 0, 0.1886, 0.1483]]}}, "notes_on_the_results": {"notes": ["Through its 4 P and 1 O, Sr1 shares edges with 8 Sr, and corners with 11 Sr (Sr–O/P–Sr 114 to 158°). Through their 3 P and 1 O, Sr2 and Sr3 each share edges with 4 Sr, and corners with 13 Sr (Sr–O/P–Sr 84 to 172°). Through its 4 P, Sr4 shares edges with 5 Sr, and corners with 14 Sr (Sr–P–Sr 87 to 172°).", "The magnetic order is undecided, since a rougher run with opposed spins, which are slight within the atomic spheres, ended near or below parallel spins and wasn't followed up.", "Its electrons could fill whole bands, but these overlap the next by at least 0.78 eV."], "on_the_method": {"known_error": "On compounds with a large volume per atom in our tests, it missed measured formation enthalpies by 0.06 eV per atom and volumes by 1.7% on average. Its competing phases and elements may have used any of our builds. Put on one zero, their energies agreed within 0.13 meV per atom in nine of ten, but about one magnetic run in fifty ended in another state."}}, "run_times": {"relaxation_and_ground_state": ["The learned potential PET-MAD, first guess at the structure, which DFT may not use (20 atoms): 14 s on 4 vCPUs (AMD EPYC).", "r²SCAN+rVV10 single point (20 atoms, 16 k-points, spin-polarised): 38 s on 4 vCPUs (AMD EPYC).", "r²SCAN+rVV10 single point, 12 runs: from 11 s (20 atoms, 90 k-points, light settings) to 63 s (20 atoms, 90 k-points, spin-polarised, light settings) on 16 vCPUs (AMD EPYC), summing to 7.1 min.", "r²SCAN+rVV10 relaxation, 2 runs (20 atoms, 72 k-points): 30 s (5 steps) and 76 s (spin-polarised, 7 steps) on 16 vCPUs (AMD EPYC).", "r²SCAN+rVV10 single point with band energies (20 atoms, 180 k-points, bands at 86 k-points, spin-polarised): 92 s on 16 vCPUs (AMD EPYC).", "Together these used 2.8 vCPU-hours."]}}